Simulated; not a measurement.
{"formula": "GaSe", "space_group": "P6_3mc", "property": "Pockels effect", "method": {"name": "r²SCAN perturbation theory for χ⁽²⁾, the Raman tensors and the Born charges, and r²SCAN+rVV10 finite displacements for the vibrations at Γ, in a clamped cell at 0 K and at low optical frequency", "program": "The DFT code, with our own scripts for combining those by Veithen, Gonze and Ghosez's formula", "known_error": "In our tests on three crystals whose gaps in r²SCAN are under 1.5 eV, CdSe's r was 0.9 times the measured one, GaAs's 1.4 times, and CuCl's had the wrong sign."}, "notes": ["r is in Voigt's notation, with x along a and z along c. Symmetry gives the entries that aren't listed, and all change sign in the inverted crystal.", "Each largest value is over all polarisations of the light and directions of the field. The field's sense, which isn't given, is the one that makes r positive, and its parts' signs follow that.", "A field E changes the refractive index n by −n³rE/2.", "The remaining notes are on the crystal's structure and ground state.", "The gap in r²SCAN+rVV10 is typically 20 to 30% too narrow, by our tests."], "structure": {"cell": {"a": 3.755, "c": 32.175}, "sites": [["Ga", "2a", 0, 0, 0], ["Ga", "2a", 0, 0, 0.0756], ["Ga", "2b", "1/3", "2/3", 0.2496], ["Ga", "2b", "1/3", "2/3", 0.3252], ["Se", "2a", 0, 0, 0.2137], ["Se", "2a", 0, 0, 0.3612], ["Se", "2b", "1/3", "2/3", 0.464], ["Se", "2b", "1/3", "2/3", 0.6116]], "relaxed_in": "r²SCAN+rVV10", "starting_structure": "a measured one from the Crystallography Open Database"}, "values": {"largest_r_pm_per_V": 0.16, "largest_n3r_pm_per_V": 2.34, "largest_n3r_over_the_permittivity_along_the_field_pm_per_V": 0.35, "of_the_largest_r": {"light_polarised": "at θ = 20° from z, at any φ", "field": "at θ = 22° from z and at the light's φ", "electrons_part_pm_per_V": 0.1, "ions_part_pm_per_V": 0.05, "clamped_permittivity_along_the_field": 6.63, "vibrations_that_give_most": [{"frequency_cm-1": 135, "part_pm_per_V": 0.05, "kinetic_energy": "85% on Se and 15% on Ga"}, {"frequency_cm-1": 214, "part_pm_per_V": -0.01, "kinetic_energy": "52% on Ga and 48% on Se"}]}, "of_the_largest_n3r": {"light_polarised": "at θ = 42° from z, at any φ", "field": "at θ = 38° from z and at the light's φ", "refractive_index": 2.516, "r_pm_per_V": 0.15, "electrons_part_pm_per_V": 0.1, "ions_part_pm_per_V": 0.05, "vibrations_that_give_most": [{"frequency_cm-1": 135, "part_pm_per_V": 0.03, "kinetic_energy": "85% on Se and 15% on Ga"}, {"frequency_cm-1": 214, "part_pm_per_V": -0.02, "kinetic_energy": "52% on Ga and 48% on Se"}]}, "of_the_largest_n3r_over_the_permittivity": {"light_polarised": "at θ = 23° from z, at any φ", "field": "at θ = 11° from z and at the light's φ", "refractive_index": 2.427, "r_pm_per_V": 0.15, "electrons_part_pm_per_V": 0.1, "ions_part_pm_per_V": 0.05, "clamped_permittivity_along_the_field": 6.2, "vibrations_that_give_most": [{"frequency_cm-1": 135, "part_pm_per_V": 0.05, "kinetic_energy": "85% on Se and 15% on Ga"}]}, "r_pm_per_V": {"r33": 0.15, "r51": 0.09, "r13": 0.07}, "electrons_parts_pm_per_V": {"r33": 0.1, "r51": 0.06, "r13": 0.05}, "ions_parts_pm_per_V": {"r33": 0.06, "r51": 0.03, "r13": 0.02}, "refractive_indices_for_light_polarised": {"across c": 2.719, "along c": 2.384}}, "measured": ["Measured on GaSe (phase not stated): refractive index 2.91 (single crystal, at 1060 nm, in the basal plane, 293 K).", "Measured on GaSe (phase not stated): refractive index 2.74 (single crystal, at 632.8 nm, along c).", "Measured on GaSe (phase not stated): refractive index 2.44 (single crystal, at 10600 nm, along c, 293 K).", "Measured on GaSe (phase not stated): refractive index 2.899 (at 1150 nm, in the basal plane).", "Measured on GaSe (phase not stated): refractive index 2.46 (single crystal, at 3000 nm, along c)."], "ground_state": {"method": "r²SCAN+rVV10", "program": "dft", "energy_above_hull_meV_per_atom": 0, "magnetic_order": "none"}, "notes_on_the_results": {"notes": ["The electrons' response keeps r²SCAN's own gap, which is about 1.5 eV on its k-mesh, though a mesh can miss the band edges. The cell is clamped, as above its acoustic resonances, so the part that a piezoelectric strain adds is left out."]}, "run_times": {"this_property": ["r²SCAN DFPT Raman tensors and χ⁽²⁾ with their ground state (16 atoms, 36 k-points, 392-point k-mesh for the density and further k-points of its own for the field's response): 48 s on one H100 GPU.", "r²SCAN+rVV10 finite-difference Γ-point phonons with their ground state (16 atoms, 64 k-points): 8 s on one H100 GPU.", "r²SCAN DFPT permittivity and Born charges with their ground state (16 atoms, 64 k-points, 288-point k-mesh for the density and further k-points of its own for the field's response): 2.4 min on 16 vCPUs (AMD EPYC).", "Together these used 38 vCPU-minutes and 55 s of an H100."]}}